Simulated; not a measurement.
{"formula": "Ca7InN4", "space_group": "Pbam", "property": "Bader charges", "method": {"name": "r²SCAN, with Bader's analysis of the density", "program": "our DFT code", "known_error": "In our tests on over 100 crystals, our DFT code's and VASP's mean charges of an element differed by 0.01 e in the median, and by about 0.3 e at most, in perchlorates, where our DFT code's match a calculation with all the electrons."}, "notes": ["Sites are numbered by element in the order of the structure's list, and are given only where an element's atoms differ by 0.05 e or more.", "A Bader charge is not an oxidation state: in a salt it's usually smaller, and in an alloy it also counts how the atoms share the space.", "Our own script averages the atoms' charges, and gives any maximum of the density on a bond between two like atoms of a non-metal or metalloid to those atoms.", "Electrons between the atoms, as in an electride, count as an atom's unless the density has a maximum there."], "caution": "The crystal's structure or ground state is in some doubt; see the notes after the results.", "structure": {"cell": {"a": 11.601, "b": 12.006, "c": 3.603}, "sites": [["Ca", "2a", 0, 0, 0], ["Ca", "4g", 0.2354, 0.1717, 0], ["Ca", "4h", 0.0212, 0.7667, 0.5], ["Ca", "4h", 0.2325, 0.929, 0.5], ["In", "2c", 0, 0.5, 0], ["N", "4g", 0.1411, 0.8322, 0], ["N", "4h", 0.13, 0.1019, 0.5]], "relaxed_in": "r²SCAN", "starting_structure": "a calculated one from the Alexandria database"}, "values": {"mean_charges_e": {"Ca": 1.37, "In": -1.43, "N": -2.04}, "charges_of_unlike_sites_e": {"Ca1": 1.44, "Ca2": 1.36, "Ca3": 1.36, "Ca4": 1.35}, "mean_basin_volumes_Å3": {"Ca": 14.9, "In": 57.8, "N": 22.2}}, "ground_state": {"method": "r²SCAN", "program": "our DFT code", "energy_above_hull_meV_per_atom": 9, "magnetic_order": "antiferromagnetic"}, "notes_on_the_results": {"notes": ["The remaining notes are on the crystal's structure and ground state.", "Only some starts reach its moments, and DFT often gives such a metal moments that the real one lacks, so this one's may not be real.", "The ground state's bands, in r²SCAN, touch or overlap only slightly, and that functional can close a real gap."]}, "run_times": {"this_property": ["Our DFT code, r²SCAN single point with Bader charges (48 atoms, 90 k-points, spin-polarised): 4.8 min on 16 vCPUs (AMD EPYC)."]}}